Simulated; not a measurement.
{"formula": "Hf4Ir3Zn", "space_group": "I4/mmm", "property": "optical response and colour of a metal", "method": {"name": "r²SCAN", "program": "dft", "known_error": "In our tests on 21 metals, its reflectance near 633 nm missed the measured one by 4 percentage points in the median, but by 19 to 28 in copper, TiN and AuAl₂, and in an earlier test by 38 in VN."}, "notes": ["The spectrum is that of independent particles, without local fields or spin–orbit coupling. The free electrons' damping isn't calculated, but taken as 0.1 eV. The transitions between bands are smeared by 0.1 eV, and their lifetimes, which would smooth peaks and dips, are left out.", "A reflectance is a flat surface's at normal incidence, and the colour is that of its mirror reflection in daylight. They and ε are means over polarisations. The film is free-standing and has that mean ε, and the sunlight is AM1.5G. The sphere is far smaller than the wavelength, and a value for a range is a mean over photon energy. The dip is the lowest clear local minimum from 390 to 750 nm, and its place is only rough.", "The lowest plasmon is taken as the first energy at which ε₁ rises through zero with an ε₂ under 2, or under 5 if that zero is sharp. The strongest peak of energy loss can lie far higher. Over 8 eV ε₁ often grazes zero, so the plasmon can be many eV wide, and another zero could have counted. Its energy hasn't been tested against measurement."], "structure": {"cell": {"a": 4.639, "c": 13.271}, "sites": [["Hf", "8g", 0, 0.5, 0.1252], ["Ir", "2a", 0, 0, 0], ["Ir", "4e", 0, 0, 0.2748], ["Zn", "2b", 0, 0, 0.5]], "relaxed_in": "r²SCAN", "starting_structure": "a calculated one from the Alexandria database"}, "values": {"unscreened_plasma_energy_of_free_electrons_eV": 3.81, "least_unscreened_plasma_energy_over_polarisations_eV": 3.58, "polarisation_of_plasmon_and_onset": "along c", "lowest_plasmon_eV": 15.42, "interband_onset_eV": null, "reflectance_percent": {"450 nm": 41, "550 nm": 44, "633 nm": 54, "650 nm": 55}, "permittivity_at_633_nm": {"ε1": -2.1, "ε2": 18}, "dip_in_reflectance": {"wavelength_nm": 400, "reflectance_percent": 37}, "interband_ε2": {"0.5 eV": 56, "0.75 eV": 41, "1 eV": 28, "1.25 eV": 21, "1.5 eV": 29, "2 eV": 17, "3 eV": 11, "5 eV": 14}, "plasmonic_quality_−ε1/ε2_at_633_nm": 0.12, "colour_CIELAB": {"L*": 73, "a*": 7, "b*": 6, "C*": 10}, "sunlight_absorbed_by_an_opaque_piece_percent": 46, "daylight_through_a_10_nm_film_percent": 33, "width_of_hyperbolic_range_eV": 0.0, "absorption_of_a_small_sphere_in_water_um2_per_um3": {"400 to 700 nm": 16, "700 to 1350 nm": 5.2}, "mean_interband_ε2_from_800_to_2500_nm": 33}, "ground_state": {"method": "r²SCAN", "program": "dft", "energy_above_hull_meV_per_atom": 64, "magnetic_order": "none"}, "notes_on_the_results": {"notes": ["The free electrons' plasma energy is 3.81 eV (3.6 across c and 4.2 along c). The plasmon is given for light polarised along c, where the crystal conducts best. That polarisation's ε₁ first rises through zero at 2.25 eV, but with an ε₂ of 11 that is too damped to count as a plasmon. The lowest zero that is sharp, or has little loss, is the plasmon at 15.42 eV.", "Up to 8 eV, the mean ε₂ of the transitions between bands has local peaks of 29 at 1.5 eV and 15 at 5.2 eV. For light polarised along c, the ε₂ of the transitions between bands is already over 1 at 0.3 eV, the lowest energy that is looked at, so no onset is given. A clear window, in which it stays under 1 just above the plasmon, is looked for only where the plasmon lies under 5 eV.", "The absorption of a small sphere of it in water has no strong, clear peak between 0.5 and 5 eV. The sphere's plasmon needs ε₁ near −3.5 and a small ε₂.", "From 1.02 eV to 1.64 eV, ε₁ is negative for one polarisation and positive for another. But to count as hyperbolic it has to be larger in size than ε₂ in both, and no such range is 0.05 eV wide. Within that stretch it comes nearest at 1.22 eV, where ε is 7.8 + 21i across c and −9.1 + 25i along c."]}, "run_times": {"this_property": ["r²SCAN single point with independent-particle optics (8 atoms, 400 k-points, 200-point k-mesh for the optics, 164 bands, k·p interpolation between the k-points): 84 s on 4 vCPUs (Intel Xeon)."]}}